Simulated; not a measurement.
{"property": "core-level binding energies and their shifts (XPS)", "surface": "4H-SiC(0001), with one OH on each top Si atom", "species": "The face's own top atoms, with nothing added.", "structure_from": "r²SCAN+rVV10 in our DFT code relaxed it.", "series": ["Core levels of hydroxylated (0001) faces of semiconductors, changing the compound"], "slab": "The slab was cut from the bulk crystal, with 4 bilayers and an H-capped back. The lowest bilayer and its H are held. The best arrangements from annealing with the learned potential PET-MAD-S were at most 0.01 eV lower in DFT. Here its cell has 48 C, 48 Si, 24 H and 12 O in all, on 0.98 nm². The full, ordered layer is an idealised ending. It ends on a hexagonally stacked bilayer, which is one of this polytype's two sorts of terrace.", "definition": "A binding energy is the energy that takes one electron out of that atom's core shell, with the other electrons relaxed and the nuclei held, as in the main line of an X-ray photoelectron spectrum (XPS). It counts from the clean face's vacuum level, with the substrate's own lines held where they are on the clean face, as spectra are aligned in practice. A measured spectrum counts from the sample's Fermi level, and so lies several eV lower, so it's the distances between the lines here, the substrate's included, that compare with one. A shift is this line less the other, so that a positive one is a higher binding energy. Its initial-state part is the change in the depth of the shell's Kohn–Sham level without a hole, and its final-state part is the rest, which is negative where the hole is better screened. Satellites, multiplets and vibrations are left out.", "method": "Plane-wave PAW DFT in VASP 6.6.1, in r²SCAN, HSE06 and PBEsol, all on that one structure, with a cutoff of 450 eV, real-space projectors, Gaussian smearing of 0.05 eV, the Γ point, and the Coulomb kernel cut off across the vacuum. The PAW files are C, Si_GW, H and O. Each energy is the difference of two self-consistent total energies, with and without the hole (ΔSCF). The hole is spherical and has no spin, and the rest of the core is frozen. The runs have no spin. The electron leaves the slab. Our own classical correction turns the thin slab, with a hole in every cell, into a thick solid with one hole. It treats the hole as a charge in a layered dielectric (after Komsa and Pasquarello, Phys. Rev. Lett. 110, 095505, 2013), whose permittivity is the slab's own answer to a field in r²SCAN. With a hole the bands' fillings are held, with few or no empty bands, so VASP's warnings of too few bands and of their order are expected. The energy is minimised until a step gains under 3 meV, or for at most 16 steps (twice, if those still gain over 30), in PBEsol from the ground state's orbitals, and then in each other functional from the last one's. That aims at the state which grows out of the ground state, though where the hole pulls an empty level down, electrons can drift into it. Charges are Bader's, from critic2, and count the hole's own. They're only a rough guide to a shift, since a hole makes its atom's basin swell, and the border between two atoms of one element moves easily. A bond here is a distance within about 0.4 Å of the sum of two covalent radii.", "scale": "The calculation gives only differences, so each functional is made to match one measured line of each element, which no shift depends on: O 1s at 539.9 eV in H2O gas (as given by Ozaki et al., 2016); Si 2p3/2 at 107.1 eV in SiH4 gas (our estimate from the 107.3 eV that Ozaki et al., 2016 give for Si 2p, which we take for the doublet's centre); C 1s at 290.84 eV in CH4 gas (as given by Wang and Chong, 2025).", "known_errors": "Our lab check was on bare and ended faces of Si, Ge, diamond and SiC, small organic molecules on Si and Ge, and bare III–V faces. r²SCAN missed 31 measured shifts between two lines of one element in one sample by 0.12 eV on average, or 25% of their mean size (HSE06 by 0.12 eV and PBEsol by 0.14 eV), and by 0.6 at most, and had the right sign in 24 of the 25 of 0.2 eV or more. It missed 6 distances between lines of unlike elements by 0.17 eV on average, or 0.06% (HSE06 by 0.16 eV and PBEsol by 0.24 eV), and by 0.3 at most. In a change of those from one species or surface to another it missed by 0.23 eV, or 25% of the changes' mean size. That met our own marks. On the molecules by which we chose the PAW files, r²SCAN's shifts differed on average from those of all-electron PySCF, whose whole core relaxes, by 0.03 eV for O (2%; 8 molecules; 0.05 eV in the final-state part alone), 0.18 eV for Si (7%; 6 molecules; 0.11 eV in the final-state part alone) and 0.05 eV for C (1%; 10 molecules; 0.03 eV in the final-state part alone). In tests on a few insulators and semiconductors, a line moved by 0.03 eV on average and 0.16 at most with the holes twice as far apart, at the same coverage (21 holes, in PBEsol); by 0.03 eV on average and 0.10 at most with a thicker slab (9 holes, in PBEsol); by 0.01 eV on average and 0.08 at most with a finer k-mesh (15 holes, in PBEsol); by 0.03 eV on average and 0.13 at most with a cutoff of 600 eV and exact projectors (9 holes, in r²SCAN). Between our thin slabs of one compound, the distance of the substrate's own lines from each other varies by up to about 0.4 eV (0.7 in SrTiO₃). A line also depends on its structure: bonds 0.02 Å shorter moved one molecule's Hf 4f by 0.22 eV.", "substrate": {"about": "Its own lines are of a hole on one atom near the clean slab's middle, which is only 6 Å under its outermost atoms, moved by their initial-state shifts to the mean of that element's atoms there.", "binding_energy_eV": {"Si 2p3/2": {"r²SCAN": 105.33, "HSE06": 105.47, "PBEsol": 105.29}, "C 1s": {"r²SCAN": 287.65, "HSE06": 287.85, "PBEsol": 287.87}}, "electronic_permittivity_in_the_slab's_middle_in_r²SCAN": 6.6}, "lines": [{"line": "O 1s", "atom": "O1", "which_is": "O bonded to H and Si", "atoms_like_it_with_itself": 12, "bond_lengths_ang": {"H": [0.97], "Si": [1.65]}, "hydrogen_bonds": ["donated to O, 2.14 Å from the H", "accepted from O, 2.15 Å from the H"], "height_over_the_clean_face's_outermost_heavy_atom_ang": 0.0, "binding_energy_eV": {"r²SCAN": 536.83, "HSE06": 536.8, "PBEsol": 536.77}, "in_r²SCAN": {"bader_charge_without_and_with_the_hole_e": [-1.46, null], "correction_for_the_hole's_images_already_included_eV": 3.19}}, {"line": "Si 2p3/2", "atom": "Si2", "which_is": "Si bonded to O and 3 C", "atoms_like_it_with_itself": 12, "bond_lengths_ang": {"O": [1.65], "C": [1.87, 1.88, 1.88]}, "height_over_the_clean_face's_outermost_heavy_atom_ang": -1.6, "binding_energy_eV": {"r²SCAN": 105.71, "HSE06": 105.81, "PBEsol": 105.62}, "shifts": [{"from": "the substrate's own line", "eV": {"r²SCAN": 0.38, "HSE06": 0.35, "PBEsol": 0.32}, "initial-state_part_in_r²SCAN_eV": 0.01, "final-state_part_in_r²SCAN_eV": 0.37}], "in_r²SCAN": {"bader_charge_without_and_with_the_hole_e": [2.89, 2.13], "correction_for_the_hole's_images_already_included_eV": 3.0}}, {"line": "C 1s", "atom": "C3", "which_is": "C bonded to 4 Si", "atoms_like_it_with_itself": 12, "bond_lengths_ang": {"Si": [1.87, 1.88, 1.88, 1.89]}, "height_over_the_clean_face's_outermost_heavy_atom_ang": -2.3, "binding_energy_eV": {"r²SCAN": 287.61, "HSE06": 287.79, "PBEsol": 287.82}, "shifts": [{"from": "the substrate's own line", "eV": {"r²SCAN": -0.05, "HSE06": -0.06, "PBEsol": -0.05}, "initial-state_part_in_r²SCAN_eV": -0.25, "final-state_part_in_r²SCAN_eV": 0.2}], "in_r²SCAN": {"bader_charge_without_and_with_the_hole_e": [-2.76, -2.37], "correction_for_the_hole's_images_already_included_eV": 2.96}}], "agreement_of_the_functionals": {"shifts_whose_sign_they_agree_on": 1, "shifts_whose_sign_they_disagree_on": 0, "other_shifts_within_0.1_eV_of_zero_in_one_or_more": 1, "their_mean_span": "0.03 eV, or 16% of the shifts' mean size"}, "structure": {"about": "In Å, with z along the outward normal. The atoms with lines are numbered, and the slab's nearest atoms follow.", "cell_ang": [[10.652, 0.0, 0.0], [-5.326, 9.225, 0.0], [0.0, 0.0, 22.0]], "atoms": ["O1 0.00 0.00 0.00", "Si2 -0.10 -0.08 -1.65", "C3 1.67 -0.11 -2.26", "H -0.80 0.37 0.41", "C -1.00 -1.62 -2.26", "C -1.00 1.46 -2.26", "Si 2.56 -1.65 -1.65", "Si 2.56 1.42 -1.65", "Si 1.66 -0.10 -4.15", "H 1.86 0.98 0.41", "H 1.87 -2.10 0.41", "H -0.80 -2.70 0.41", "O 2.66 1.34 0.00", "O 2.66 -1.73 0.00", "O -2.66 1.35 0.00", "Si -1.00 1.45 -4.15", "C 4.33 -1.62 -2.26", "Si -2.77 1.42 -1.65", "Si -0.10 -3.15 -1.65", "Si -0.10 3.00 -1.65", "O 0.00 -3.07 0.00", "C 2.55 -1.64 -4.78", "Si -1.00 -1.63 -4.15", "C 1.67 -3.19 -2.26", "C 1.67 2.96 -2.26", "O 0.00 3.07 0.00", "C -0.11 -0.09 -4.78"]}, "run_times": ["the ground state of a slab in VASP, in PBEsol and then r²SCAN and then HSE06, with its answer to a field (132 atoms): 869 s on 16 vCPUs (AMD EPYC).", "a core hole of a slab in VASP, in PBEsol and then r²SCAN and then HSE06, 5 runs (132 atoms): 404 to 721 s each on 16 vCPUs (AMD EPYC)."]}